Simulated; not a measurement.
{"formula": "Eu5Pt4", "space_group": "Pnma", "property": "Bader charges", "method": {"name": "r²SCAN, with Bader's analysis of the density", "program": "our DFT code", "known_error": "In our tests on over 100 crystals, our DFT code's and VASP's mean charges of an element differed by 0.01 e in the median, and by about 0.3 e at most, in perchlorates, where our DFT code's match a calculation with all the electrons."}, "notes": ["Sites are numbered by element in the order of the structure's list, and are given only where an element's atoms differ by 0.05 e or more.", "A Bader charge is not an oxidation state: in a salt it's usually smaller, and in an alloy it also counts how the atoms share the space.", "Our own script averages the atoms' charges, and gives any maximum of the density on a bond between two like atoms of a non-metal or metalloid to those atoms.", "Electrons between the atoms, as in an electride, count as an atom's unless the density has a maximum there.", "The values leave out spin–orbit coupling.", "The remaining notes are on the crystal's structure and ground state.", "r²SCAN puts Eu's filled 4f levels too high, which narrows the gap of a compound of divalent Eu or closes it, and its volume can be 5% too small.", "r²SCAN can choose the wrong magnetic order in a metal."], "caution": "The crystal's structure or ground state is in some doubt; see the notes after the results.", "values": {"mean_charges_e": {"Eu": 1.27, "Pt": -1.59}, "charges_of_unlike_sites_e": {"Eu1": 1.23, "Eu2": 1.31, "Eu3": 1.27, "Pt1": -1.55, "Pt2": -1.54, "Pt3": -1.64}, "mean_basin_volumes_Å3": {"Eu": 20.2, "Pt": 31.7}}, "structure": {"cell": {"a": 7.68, "b": 15.058, "c": 7.881}, "sites": [["Eu", "4c", 0.1703, 0.25, 0.0103], ["Eu", "8d", -0.0091, 0.0965, 0.3203], ["Eu", "8d", 0.1665, 0.6213, 0.1707], ["Pt", "4c", 0.0394, 0.25, 0.612], ["Pt", "4c", 0.2904, 0.25, 0.3657], ["Pt", "8d", 0.1676, 0.0414, 0.9693]], "relaxed_in": "r²SCAN", "starting_structure": "a calculated one from the Materials Project"}, "ground_state": {"method": "r²SCAN", "program": "our DFT code", "energy_above_hull_meV_per_atom": 0, "magnetic_order": "ferromagnetic"}, "notes_on_the_results": {"notes": ["The remaining notes are on the crystal's structure and ground state.", "Spin–orbit coupling takes the ground state's density of states at the Fermi level from 1.00 to 2.01 per eV per atom. So large a change may come from a sharp peak, and is then unreliable."]}, "run_times": {"this_property": ["Our DFT code, r²SCAN single point with Bader charges (36 atoms, 100 k-points, spin-polarised): 4.6 min on 16 vCPUs (AMD EPYC)."]}}